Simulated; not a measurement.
{"series": "Knocking atoms off Si(100)-(2×1), with one Cl on each dimer atom, then modified (Cl replaced by F: 8 in the cell, or 6.8 per nm²), along the normal", "what_changes": "the kicked atoms", "about": "These values are gathered from the members' own records, and the series may have further members that aren't given here. A pair of members is compared in the methods that have both. The methods disagree on it if two put it in opposite orders, each by more than any stated margin, and it's otherwise too close to tell if one is within that margin. Signs are counted likewise. A percentage is null where the mean size is within the margin. Agreement between methods doesn't show that they're right.", "quantities": [{"quantity": "the least kick that takes it off, in eV", "methods_and_checks": ["Molecular dynamics in r²SCAN in VASP, on few k-points, with each threshold found to within 3%. Where surfaces are compared, each has one site, chosen for its few bonds to the host, and beside a foreign atom if any is. It needn't be the easiest site. A group's atoms all get the same velocity, and the threshold for a recoil of just one of them could be quite different. A sample was searched again in other functionals. Three thresholds in r²SCAN were checked against electron-beam damage. A threshold's largest part is the energy to free an atom, which was checked by 24 elements' cohesive energies, without zero-point or spin–orbit terms. In r²SCAN those are a mean of 0.36 eV (6%) off, and the differences between elements 0.51 eV (25%), of which 94% have the right sign. The three thresholds meet the marks that were set beforehand, but those differences miss theirs, of 20%, so a comparison between elemental solids is rough."], "members": [{"member": "F from atom 72, with 1 bond to Si", "r²SCAN": 6.78}, {"member": "SiF from atom 64, with 3 bonds to Si", "r²SCAN": 8.19}]}, {"quantity": "the frozen removal energy, in eV", "methods_and_checks": ["In VASP, on few k-points. The energy to take the kicked atoms far away with every atom frozen, theirs and the slab's, as single points on the r²SCAN structure. The slab and the free atoms are each neutral, and each the lowest that a few starting spins led to. The other methods start from r²SCAN's electronic states, and only rVV10 has long-range dispersion. Nothing relaxes, so it's more than a desorption energy. It can't be measured."], "members": [{"member": "F from atom 72, with 1 bond to Si", "r²SCAN": 5.72, "r²SCAN+rVV10": 5.76, "PBEsol": 6.09, "RPBE": 5.5, "HSE06": 5.61}, {"member": "SiF from atom 64, with 3 bonds to Si", "r²SCAN": 6.23, "r²SCAN+rVV10": 6.41, "PBEsol": 6.13, "RPBE": 5.46, "HSE06": 6.29}], "agreement": {"margin": 0.1, "all methods": {"on_each_member's_sign": {"agree": 2, "disagree": 0}, "on_each_pair's_order": {"agree": 0, "disagree": 0, "too_close_to_tell": 1}}, "r²SCAN+rVV10 against r²SCAN": {"on_each_member's_sign": {"agree": 2, "disagree": 0}, "on_each_pair's_order": {"agree": 1, "disagree": 0}, "mean_difference": 0.11, "mean_absolute_difference_as_percent_of_the_mean_size": 1.8, "mean_absolute_difference_in_changes_between_members_as_percent_of_their_mean_size": 27.5}, "PBEsol against r²SCAN": {"on_each_member's_sign": {"agree": 2, "disagree": 0}, "on_each_pair's_order": {"agree": 0, "disagree": 0, "too_close_to_tell": 1}, "mean_difference": 0.135, "mean_absolute_difference_as_percent_of_the_mean_size": 3.9, "mean_absolute_difference_in_changes_between_members_as_percent_of_their_mean_size": 92.2}, "RPBE against r²SCAN": {"on_each_member's_sign": {"agree": 2, "disagree": 0}, "on_each_pair's_order": {"agree": 0, "disagree": 0, "too_close_to_tell": 1}, "mean_difference": -0.495, "mean_absolute_difference_as_percent_of_the_mean_size": 8.3, "mean_absolute_difference_in_changes_between_members_as_percent_of_their_mean_size": 107.8}, "HSE06 against r²SCAN": {"on_each_member's_sign": {"agree": 2, "disagree": 0}, "on_each_pair's_order": {"agree": 1, "disagree": 0}, "mean_difference": -0.025, "mean_absolute_difference_as_percent_of_the_mean_size": 1.4, "mean_absolute_difference_in_changes_between_members_as_percent_of_their_mean_size": 33.3}}}]}